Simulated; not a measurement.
{"formula": "Mg3Ga13", "space_group": "Amm2", "property": "Bader charges", "method": {"name": "r²SCAN, with Bader's analysis of the density", "program": "our DFT code", "known_error": "In our tests on over 100 crystals, our DFT code's and VASP's mean charges of an element differed by 0.01 e in the median, and by about 0.3 e at most, in perchlorates, where our DFT code's match a calculation with all the electrons."}, "notes": ["Sites are numbered by element in the order of the structure's list, and are given only where an element's atoms differ by 0.05 e or more.", "A Bader charge is not an oxidation state: in a salt it's usually smaller, and in an alloy it also counts how the atoms share the space.", "Our own script averages the atoms' charges, and gives any maximum of the density on a bond between two like atoms of a non-metal or metalloid to those atoms.", "Electrons between the atoms, as in an electride, count as an atom's unless the density has a maximum there."], "structure": {"cell": {"a": 8.226, "b": 8.256, "c": 8.476}, "sites": [["Mg", "2a", 0, 0, 0], ["Mg", "4c", 0.2684, 0, 0.2639], ["Ga", "2a", 0, 0, 0.493], ["Ga", "2b", 0.5, 0, 0.5269], ["Ga", "2b", 0.5, 0, 1.0048], ["Ga", "4c", 0.2351, 0, 0.749], ["Ga", "4d", 0, 0.2452, 0.2515], ["Ga", "4e", 0.5, 0.2339, 0.771], ["Ga", "8f", 0.252, 0.2514, 0.5104]], "relaxed_in": "r²SCAN", "starting_structure": "a calculated one from the Alexandria database"}, "values": {"mean_charges_e": {"Mg": 1.55, "Ga": -0.36}, "charges_of_unlike_sites_e": {"Ga1": -0.27, "Ga2": -0.25, "Ga3": -0.29, "Ga4": -0.13, "Ga5": -0.57, "Ga6": -0.31, "Ga7": -0.45}, "mean_basin_volumes_Å3": {"Mg": 6.5, "Ga": 20.6}}, "ground_state": {"method": "r²SCAN", "program": "our DFT code", "energy_above_hull_meV_per_atom": 110, "magnetic_order": "none"}, "run_times": {"this_property": ["Our DFT code, r²SCAN single point with Bader charges (16 atoms, 288 k-points): 21 s on 16 vCPUs (AMD EPYC)."]}}